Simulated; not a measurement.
{"formula": "C16H10F2O3", "space_group": "P-1", "property": "refractive index and optical absorption", "method": {"name": "r²SCAN+rVV10 by independent particles, moved to HSE06's gap, without excitons, local fields, phonons or spin–orbit coupling", "program": "dft", "known_error": "In our tests on three crystals of molecules or rare-gas atoms the refractive index was 6 to 9% too high, partly because their relaxed cells are denser than the measured ones."}, "notes": ["Local fields, which are strong in a molecule or a molecular ion, would lower the index most along its bonds, and can halve the birefringence, though they hardly changed a carbonate's.", "The onsets rest on HSE06's gap, which is too narrow in such crystals, and leave out excitons, which lower a real edge and so take back much of that error, or reverse it. In our two tests, that gap lay 0.3 and 0.4 eV above the measured edge of absorption.", "Coordinates of k are in the reciprocal axes of the conventional cell.", "The remaining notes are on the crystal's structure and ground state.", "In a crystal of molecules, the gap in r²SCAN+rVV10 was typically 35 to 45% narrower than by G₀W₀ in our tests."], "values": {"refractive_index_at_long_wavelengths": 1.88, "electronic_permittivity": 3.55, "refractive_index_at_589_nm": 1.98, "refractive_index_at_589_nm_by_polarisation": {"at 19° from a": 1.57, "nearly perpendicular to the ac plane": 2.04, "at 30° from c": 2.27}, "birefringence_at_long_wavelengths": 0.557, "birefringence_at_589_nm": 0.699, "abbe_number": 10, "onset_of_direct_absorption_at_1_per_μm_eV": 3.31, "onset_above_band_gap_eV": 0.21, "onset_of_direct_absorption_at_10_per_μm_eV": 3.48, "direct_absorption_at_589_nm_per_μm": 0, "efficiency_of_an_ideal_solar_cell_0.5_μm_thick_by_direct_absorption_percent": 2.4}, "structure": {"cell": {"a": 6.867, "b": 8.427, "c": 10.227, "alpha": 92.78, "beta": 103.32, "gamma": 93.83}, "sites": [["C", "2i", 0.0013, 0.3075, 0.0694], ["C", "2i", 0.0186, 0.785, 0.8234], ["C", "2i", 0.0903, 0.2692, 0.3127], ["C", "2i", 0.1076, 0.7385, 0.0601], ["C", "2i", 0.1456, 0.9254, 0.8487], ["C", "2i", 0.1662, 0.1783, 0.4158], ["C", "2i", 0.2168, 0.5017, 0.454], ["C", "2i", 0.234, 0.6674, 0.4593], ["C", "2i", 0.2359, 0.8773, 0.085], ["C", "2i", 0.2521, 0.9706, 0.9791], ["C", "2i", 0.2754, 0.2391, 0.5484], ["C", "2i", 0.2967, 0.4141, 0.5646], ["C", "2i", 0.3364, 0.7513, 0.5771], ["C", "2i", 0.3653, 0.3739, 0.8765], ["C", "2i", 0.4024, 0.5016, 0.6846], ["C", "2i", 0.419, 0.6667, 0.6866], ["H", "2i", 0.1049, 0.4133, 0.0886], ["H", "2i", 0.0932, 0.6657, 0.1423], ["H", "2i", 0.166, 0.9963, 0.7666], ["H", "2i", 0.1692, 0.7284, 0.3708], ["H", "2i", 0.2605, 0.2777, 0.8206], ["H", "2i", 0.2844, 0.4713, 0.9072], ["H", "2i", 0.3243, 0.9112, 0.186], ["H", "2i", 0.3511, 0.0786, 0.998], ["H", "2i", 0.3523, 0.8808, 0.5856], ["H", "2i", 0.4609, 0.3293, 0.9648], ["O", "2i", 0.1166, 0.4298, 0.3326], ["O", "2i", 0.3437, 0.1484, 0.6359], ["O", "2i", 0.4971, 0.4324, 0.7959], ["F", "2i", 0.1461, 0.0189, 0.3949], ["F", "2i", 0.4771, 0.2519, 0.1995]], "relaxed_in": "r²SCAN+rVV10", "starting_structure": "a measured one from the Crystallography Open Database"}, "ground_state": {"method": "r²SCAN+rVV10", "program": "dft", "energy_above_hull_meV_per_atom": 305, "magnetic_order": "none"}, "notes_on_the_results": {"notes": ["Every transition is moved up by 0.69 eV, which makes the least direct gap 3.16 eV, as in HSE06. The band gap in HSE06 is 3.10 eV, and without phonons nothing is absorbed between the two.", "The transition across r²SCAN+rVV10's least direct gap, at the zone-boundary point k = (0.5, 0, −0.5), is forbidden or nearly so: its Kane energy 2|p|²/m is under 0.01 eV. The first transition at that point whose mean Kane energy is 1 eV or more lies 0.56 eV higher.", "Some polarisation reaches 1 per μm at 3.16 eV, and at 3.66 eV all of them do, a spread of 0.50 eV. The first polarisation lies at 35° from c and the last at 32° from a, 74° apart.", "Up to 10 eV, the mean ε₂, smoothed by 0.1 eV, has peaks of 5.4 at 3.7 eV, 2.4 at 4.4 eV, 3.2 at 5.2 eV and 3.4 at 6.4 eV.", "Sunlight (AM1.5G) offers 1.4 mA/cm² above the band gap of 3.10 eV, of which a film 500 nm thick on a mirror, with no reflection at its front, absorbs 0.9 by direct transitions. With only the radiative loss of a perfect absorber with that gap, a film's efficiency would be 2.4%.", "The remaining notes are on the crystal's structure and ground state.", "Its volume ends 5% smaller than in the measured structure from which it began. The calculation leaves out thermal and zero-point expansion."]}, "run_times": {"this_property": ["HSE06 single point with band energies (62 atoms, 20 k-points, bands at 8 k-points): 48 s on 32 vCPUs (Intel Xeon).", "r²SCAN+rVV10 single point with independent-particle optics (62 atoms, 32 k-points, 8-point k-mesh for the optics, 250 bands, k·p interpolation between the k-points): 33 s on 16 vCPUs (AMD EPYC).", "r²SCAN+rVV10 single point with independent-particle optics (62 atoms, 32 k-points, 1 k-point for the optics, 79 empty bands): 33 s on 16 vCPUs (Intel Xeon).", "Together these used 43 vCPU-minutes."]}}